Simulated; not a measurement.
{"formula": "YZnGa3", "space_group": "C2", "property": "electric field gradients and quadrupole couplings", "method": {"name": "r²SCAN", "program": "dft", "known_error": "In our tests on 74 crystals, 83 quadrupole couplings of various elements lay typically 10% from the measured ones, and within 25% four times in five, though small ones can be far off."}, "notes": ["The gradients are for atoms at rest. Vzz is the tensor's principal value of largest size. A coupling is the size of eQVzz/h, for the isotope's tabulated quadrupole moment Q (Stone, IAEA, INDC(NDS)-0833, 2021). A site's number counts its element's sites in the structure's order."], "caution": "Some of these results are doubtful; see the notes after them.", "structure": {"cell": {"a": 5.894, "b": 5.914, "c": 5.973, "beta": 117.78}, "sites": [["Y", "2a", 0, 0, 0], ["Zn", "2b", 0, 0.7706, 0.5], ["Ga", "2b", 0, 0.2253, 0.5], ["Ga", "4c", 0.0902, 0.4992, 0.2277]], "relaxed_in": "r²SCAN", "starting_structure": "a calculated one from the Alexandria database"}, "values": {"sites": {"Y": {"Vzz_1e21_V_per_m2": 2.74, "asymmetry": 0.2}, "Zn": {"Vzz_1e21_V_per_m2": -3.39, "asymmetry": 0.43, "isotope": "67Zn", "quadrupole_coupling_size_MHz": 9.99, "highest_NQR_line_MHz": 2.9}, "Ga1": {"Vzz_1e21_V_per_m2": -3.93, "asymmetry": 0.53, "Vzz_axis": "at 48° to its shortest bond (to Ga)", "isotope": "69Ga", "quadrupole_coupling_size_MHz": 16.3, "highest_NQR_line_MHz": 8.51}, "Ga2": {"Vzz_1e21_V_per_m2": -1.87, "asymmetry": 0.46, "Vzz_axis": "at 70° to its shortest bond (to Ga)", "isotope": "69Ga", "quadrupole_coupling_size_MHz": 7.74, "highest_NQR_line_MHz": 4.01}}}, "ground_state": {"method": "r²SCAN", "program": "dft", "energy_above_hull_meV_per_atom": 36, "magnetic_order": "none"}, "notes_on_the_results": {"notes": ["By Löwdin's projections, Ga1's p orbital along the axis of Vzz holds 0.83 electrons, and the two across it 0.80 each on average; Ga2's p orbital along the axis of Vzz holds 1.01 electrons, and the two across it 0.81 each on average. These counts move charge from anions to cations, so they compare only between sites with like neighbours, and to about 0.03 electron. In our tests an imbalance of under 0.2 electron followed the gradient poorly.", "At Y and Zn, a coarser mesh of k-points may change the gradient by up to a quarter, or by 0.04 × 10²¹ V/m² where it is small."]}, "run_times": {"this_property": ["r²SCAN single point with electric field gradients, 2 runs (5 atoms): 28 s (2,048 k-points) and 35 s (4,608 k-points) on 16 vCPUs (Intel Xeon).", "r²SCAN single point (5 atoms, 1,125 k-points): 54 s on 4 vCPUs (Intel Xeon).", "Together these used 20 vCPU-minutes."]}}